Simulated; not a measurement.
{"formula": "GeSi", "space_group": "F-43m", "property": "a dopant's or impurity's charge states, levels and formation energy", "of": {"defect": "Au on Si's site"}, "series": ["Guests on Si's site in GeSi (F-43m)", "Au on Si's site in different crystals"], "results": {"r²SCAN": {"method": {"name": "r²SCAN supercell at one k-point, searched from several starting structures in PBEsol, corrected for its size, and set against HSE06's band edges, with the energies of the states that are stable or nearly so from a larger supercell of 128 atoms at four k-points", "program": "VASP 6.6.1 for the supercells and the alignment of the band edges, and our DFT code for the host's permittivities, gap in HSE06 and competing phases, with our own scripts for the search, the relaxations and the size correction", "known_error": "As it's run here, against 33 measured levels of 4d and 5d metals on a site (21 in Si or Ge), this method was 0.18 eV off on average, or 14% of the gap (35% at worst), and mostly too high, where guessing mid-gap is 26% off. Any that it didn't find in the gap (5) count as at its edge. That passed our mark. The tests of the method as it's run here weren't blind: the calculation, and our rules for which values count, were refined after results on those cases had been seen, though nothing was fitted to them. Formation energies were checked only for 8 interstitial 3d metals in Si, and were 0.43 eV (16%) from measured ones on average, and mostly too low.", "formation_energies": "They are VASP's, all raised by 0.04 eV, which is our DFT code's difference from it on single points at a charge of 0, each with its own elements. That is because VASP's PAW files here are lighter."}, "values": {"host_band_gap_in_HSE06_eV": 1.09, "stable_charges": [0, -1], "further_charges_may_be_stable": true, "transition_levels": [{"charges": "0/-1", "above_valence_band_eV": 0.67, "below_conduction_band_eV": 0.42}], "formation_energy_with_fermi_level_at_valence_band_top_eV": {"0": 1.63, "-1": 2.3, "-2": 3.72}, "formation_energy_with_fermi_level_in_mid_gap_eV": 1.63, "growth_for_these_energies": {"favours_the_defect": "most", "chemical_potentials_from_elements_at_0_K_eV": {"Au": -0.02, "Si": 0.0}, "in_equilibrium_with": ["the phases into which the crystal would decompose, in its place", "elemental Si", "solid Au₄Si from OQMD"]}, "unpaired_electrons": {"0": 1, "-1": 0}, "capture_of_a_carrier": {"check_of_the_relaxation_energy": {"method": "r²SCAN in VASP, on its own structures, corrected for each cell's size", "in_the_first_supercell_at_one_k_point_eV": 0.15, "in_128_atoms_with_four_k_points_eV": 0.06, "note": "With those four the defect's level is a partly filled band, which can hide a real Jahn–Teller distortion, so that cell's value may itself be too low."}, "doubt": "In r²SCAN a larger supercell with four k-points makes the relaxation energy 60% lower. With those four the defect's level is a partly filled band, which can hide a real Jahn–Teller distortion, so that cell's value may itself be too low. Neither cell's value is known to be right. This capture's own is the first cell's, so it and the distance, Huang–Rhys factor, barrier and emission that go with it can't be trusted. The zero-phonon line doesn't depend on it.", "charge_before": -1, "captures": "hole", "zero_phonon_line_eV": 0.67, "relaxation_energy_eV": 0.15, "mean_phonon_energy_meV": 29, "huang_rhys_factor": null, "classical_barrier_to_nonradiative_capture_eV": null, "emission_peak_if_radiative_eV": null, "emission_width_at_300_K_eV": null}}, "bader_charges": {"method": "Bader's partition of r²SCAN's density in our DFT code, on VASP's structures and spins, in units of e. They are usually much smaller than formal charges.", "by_the_cell's_charge": {"+1": {"guest": -0.57, "atom_that_it_replaces": 0.35, "nearest_neighbours": [{"element": "Ge", "count": 4, "mean_charge": -0.14, "in_the_perfect_crystal": -0.35}]}, "0": {"guest": -0.64, "atom_that_it_replaces": 0.35, "nearest_neighbours": [{"element": "Ge", "count": 4, "mean_charge": -0.13, "in_the_perfect_crystal": -0.35}]}, "−1": {"guest": -0.72, "atom_that_it_replaces": 0.35, "nearest_neighbours": [{"element": "Ge", "count": 4, "mean_charge": -0.11, "in_the_perfect_crystal": -0.35}]}}}, "second_code": {"method": "Our DFT code repeated the stable states in r²SCAN as single points on VASP's structures and spins, with its own PAW files and its own energies of the elements. It then searched each for a lower electronic state, with the spin free and the atoms held. The structures, the band edges, any change in a larger supercell and any hydrogen-like estimate are taken from the first calculation, so those aren't checked.", "levels_above_valence_band": {"(0/−1)": {"VASP_eV": 0.67, "dft_eV": 0.67, "difference_as_percent_of_the_gap": 0.0}}, "formation_energy_from_the_elements_in_mid_gap": {"VASP_eV": 1.57, "dft_eV": 1.61, "difference_as_percent": 2.5}, "search_by_charge": {"+1": "It found no state more than 0.05 eV lower.", "0": "It found no state more than 0.05 eV lower.", "−1": "It found no state more than 0.05 eV lower."}}, "g0w0": {"method": "Our DFT code ran G₀W₀ from r²SCAN, without spin–orbit coupling, on the host's own cell, with a k-mesh of 4×4×4, and on the defect's closed shells, with the supercell's 54 sites and one k-point. A closed shell's quasiparticle gives the level with the atoms held, and our own code corrects that for the cell's size, taking its charge as a point. VASP's energy of the relaxation that follows is added where an electron leaves, and subtracted where one arrives. A level that takes several electrons at once is the mean of its steps. These levels weren't converged in the cell's size or checked against measurements, and a d or f level can depend strongly on the functional from which G₀W₀ starts.", "host's_gap_eV": 1.18, "levels": {"(0/−1)": {"r²SCAN's_level_as_percent_of_HSE06's_gap": 61, "G₀W₀'s_level_above_its_valence_band_eV": 0.72, "as_percent_of_its_gap": 61, "steps": [{"from_charge": -1, "to_charge": 0, "G₀W₀'s_level_with_the_atoms_held_eV": 0.54, "r²SCAN's_relaxation_energy_eV": 0.15, "change_in_a_larger_supercell_eV": 0.04}]}}}}, "HSE06": {"method": {"name": "HSE06 supercell at one k-point, with the atoms relaxed from where r²SCAN left them after a search in PBEsol, and corrected for its size, with r²SCAN's changes of energy in a larger supercell of 128 atoms at four k-points", "program": "Our DFT code, after the semilocal runs in VASP 6.6.1, with our own scripts for the search, the relaxations and the size correction", "known_error": "As it's run here, against 33 measured levels of 4d and 5d metals on a site (21 in Si or Ge), this method was 0.12 eV off on average, or 10% of the gap (32% at worst), and mostly too high, where guessing mid-gap is 26% off. Any that it didn't find in the gap (6) count as at its edge. That passed our mark. The tests of the method as it's run here weren't blind: the calculation, and our rules for which values count, were refined after results on those cases had been seen, though nothing was fitted to them."}, "values": {"host_band_gap_eV": 1.09, "stable_charges": [1, 0, -1], "transition_levels": [{"charges": "+1/0", "above_valence_band_eV": 0.26, "below_conduction_band_eV": 0.84}, {"charges": "0/-1", "above_valence_band_eV": 0.61, "below_conduction_band_eV": 0.49}], "capture_of_a_carrier": {"check_of_the_relaxation_energy": {"method": "r²SCAN in VASP, on its own structures, corrected for each cell's size", "in_the_first_supercell_at_one_k_point_eV": 0.15, "in_128_atoms_with_four_k_points_eV": 0.06, "note": "With those four the defect's level is a partly filled band, which can hide a real Jahn–Teller distortion, so that cell's value may itself be too low."}, "doubt": "In r²SCAN a larger supercell with four k-points makes the relaxation energy 60% lower. With those four the defect's level is a partly filled band, which can hide a real Jahn–Teller distortion, so that cell's value may itself be too low. Neither cell's value is known to be right. This capture's own is the first cell's, so it and the distance, Huang–Rhys factor, barrier and emission that go with it can't be trusted. The zero-phonon line doesn't depend on it.", "charge_before": -1, "captures": "hole", "zero_phonon_line_eV": 0.61, "relaxation_energy_eV": 0.12, "mean_phonon_energy_meV": 30, "huang_rhys_factor": null, "classical_barrier_to_nonradiative_capture_eV": null, "emission_peak_if_radiative_eV": null, "emission_width_at_300_K_eV": null}}}, "DD-RSH-CAM": {"method": {"name": "DD-RSH-CAM supercell at one k-point, with the atoms relaxed from where r²SCAN left them after a search in PBEsol, and corrected for its size, with r²SCAN's changes of energy in a larger supercell of 128 atoms at four k-points", "program": "Our DFT code, after the semilocal runs in VASP 6.6.1, with our own scripts for the search, the relaxations and the size correction", "known_error": "As it's run here, against 31 measured levels of 4d and 5d metals on a site (21 in Si or Ge), this method was 0.17 eV off on average, or 13% of the gap (32% at worst), and mostly too high, where guessing mid-gap is 25% off. Any that it didn't find in the gap (6) count as at its edge. That passed our mark. It gave no value for 2 more. The tests of the method as it's run here weren't blind: the calculation, and our rules for which values count, were refined after results on those cases had been seen, though nothing was fitted to them."}, "values": {"host_band_gap_eV": 1.01, "stable_charges": [1, 0, -1], "transition_levels": [{"charges": "+1/0", "above_valence_band_eV": 0.28, "below_conduction_band_eV": 0.73}, {"charges": "0/-1", "above_valence_band_eV": 0.61, "below_conduction_band_eV": 0.39}], "capture_of_a_carrier": {"check_of_the_relaxation_energy": {"method": "r²SCAN in VASP, on its own structures, corrected for each cell's size", "in_the_first_supercell_at_one_k_point_eV": 0.15, "in_128_atoms_with_four_k_points_eV": 0.06, "note": "With those four the defect's level is a partly filled band, which can hide a real Jahn–Teller distortion, so that cell's value may itself be too low."}, "doubt": "In r²SCAN a larger supercell with four k-points makes the relaxation energy 60% lower. With those four the defect's level is a partly filled band, which can hide a real Jahn–Teller distortion, so that cell's value may itself be too low. Neither cell's value is known to be right. This capture's own is the first cell's, so it and the distance, Huang–Rhys factor, barrier and emission that go with it can't be trusted. The zero-phonon line doesn't depend on it.", "charge_before": -1, "captures": "hole", "zero_phonon_line_eV": 0.61, "relaxation_energy_eV": 0.12, "mean_phonon_energy_meV": 30, "huang_rhys_factor": null, "classical_barrier_to_nonradiative_capture_eV": null, "emission_peak_if_radiative_eV": null, "emission_width_at_300_K_eV": null}}}}, "agreement": "The functionals r²SCAN, HSE06 and DD-RSH-CAM agree that this defect can turn negative (an acceptor level), but not on whether it can also turn positive (a donor level): in r²SCAN it is stable at a charge of 0 and −1; in HSE06 and DD-RSH-CAM at +1, 0 and −1. A level counts here however deep it is, and needn't dope the crystal. In r²SCAN a state at a disputed charge isn't counted, so that difference may not be real. Further charges may be stable in r²SCAN. Of the levels that can be compared, (0/−1) differs most: r²SCAN, HSE06 and DD-RSH-CAM put it 61%, 56% and 60% of the way up their gaps, and differ by 5% of the gap. These results aren't independent: the hybrids start from r²SCAN's structures and spins, or from each other's, and try no other charge, and r²SCAN takes HSE06's band edges.", "formation_energy_from_the_elements_in_mid_gap": {"about": "The guest comes from its element at 0 K, and any atom that it replaces returns to its own, so no compound limits their chemical potentials. The Fermi level is in the middle of HSE06's gap, and each method has its own lowest charge there. The elements have r²SCAN's structures and magnetic orders in each method, but for weak moments and moves worth under 0.05 eV, and any change that r²SCAN found in a larger supercell is added in each. Unless it's noted otherwise, the r²SCAN and rev-vdW-DF2 values are VASP's, shifted by our DFT code's difference from it on single points in r²SCAN. The HSE06 value comes from the same code and supercells as its levels, with no dispersion forces. The rev-vdW-DF2 value comes from single points in VASP on r²SCAN's structures and spins, at each charge within 0.5 eV of the lowest in r²SCAN. HSE06's and rev-vdW-DF2's formation energies haven't been checked against measurements.", "r²SCAN": {"program": "VASP, shifted towards our DFT code", "charge": 0, "energy_eV": 1.61}, "HSE06": {"program": "our DFT code", "charge": 0, "energy_eV": 1.86, "by_charge_with_fermi_level_at_valence_band_top_eV": {"+1": 1.6, "0": 1.86, "−1": 2.46}}, "rev-vdW-DF2": {"program": "VASP, shifted towards our DFT code", "charge": 0, "energy_eV": 1.46}, "agreement": {"on_the_sign": "they agree", "spread_eV": 0.4, "spread_as_percent_of_the_mean_size": 24}}, "explaining_quantities": {"about": "These are for the first supercell, and the charges that came out stable, except those whose energy is only an estimate. Each functional relaxes from the last one's structure, and stops once it's predicted to gain under 8 meV more (16 in r²SCAN, after its first step), so distances may be a few hundredths of an Å off its own minimum, or still the last one's. One k-point can split bonds that should be equal, by as much as 6% for a soft centre in a narrow gap, and so a splitting of that size doesn't show a real distortion. A guest's move off its site may be false too. Orbitals are Kohn–Sham ones at the supercell's one k-point, which misses the band edges, and count from that functional's own valence-band top with no correction for the cell's charge, so they aren't transition levels. The nearest atoms needn't all be bonded.", "host_band_edges_on_r²SCAN's_structure_with_the_mean_potentials_aligned": {"r²SCAN": {"valence_band_top_eV": 0.0, "conduction_band_bottom_eV": 0.78}, "HSE06": {"valence_band_top_eV": -0.21, "conduction_band_bottom_eV": 0.89}}, "host_static_permittivity_in_r²SCAN_principal_values": [13.0, 13.0, 13.0], "r²SCAN": {"moments_and_shares": "within VASP's atomic spheres", "nearest_atoms_of_the_replaced_atom_Å": {"Ge": [2.4, 2.4, 2.41, 2.4]}, "by_charge": {"+1": {"is_settled": false, "no_atom_moved_in_this_functional": true, "nearest_atoms_Å": {"Ge": [2.42, 2.44, 2.54, 2.54]}, "guest_off_its_site_Å": 0.14, "largest_move_of_a_host_atom_Å": 0.23, "the_cell's_moment_μB": 0, "highest_filled_orbital": {"eV": -0.45, "percent_on_the_guest": 16}, "lowest_empty_orbital": {"eV": 0.3, "percent_on_the_guest": 24}}, "0": {"no_atom_moved_in_this_functional": true, "nearest_atoms_Å": {"Ge": [2.41, 2.43, 2.49, 2.5]}, "guest_off_its_site_Å": 0.09, "largest_move_of_a_host_atom_Å": 0.11, "the_cell's_moment_μB": 1, "moment_on_the_guest_μB": 0.13, "highest_filled_orbital": {"eV": 0.11, "percent_on_the_guest": 23}, "lowest_empty_orbital": {"eV": 0.38, "percent_on_the_guest": 24}}, "-1": {"no_atom_moved_in_this_functional": true, "nearest_atoms_Å": {"Ge": [2.4, 2.4, 2.45, 2.45]}, "guest_off_its_site_Å": 0.07, "largest_move_of_a_host_atom_Å": 0.16, "the_cell's_moment_μB": 0, "highest_filled_orbital": {"eV": 0.22, "percent_on_the_guest": 24}, "lowest_empty_orbital": {"eV": 0.83, "percent_on_the_guest": 23}}}}, "HSE06": {"moments_and_shares": "Hirshfeld's and Voronoi's, in our DFT code", "nearest_atoms_of_the_replaced_atom_Å": {"Ge": [2.4, 2.4, 2.41, 2.4]}, "by_charge": {"+1": {"nearest_atoms_Å": {"Ge": [2.45, 2.46, 2.58, 2.59]}, "guest_off_its_site_Å": 0.15, "largest_move_of_a_host_atom_Å": 0.24, "the_cell's_moment_μB": 0, "highest_filled_orbital": {"eV": -0.44, "percent_on_the_guest": 15}, "lowest_empty_orbital": {"eV": 0.68, "percent_on_the_guest": 18}}, "0": {"nearest_atoms_Å": {"Ge": [2.43, 2.44, 2.52, 2.52]}, "guest_off_its_site_Å": 0.12, "largest_move_of_a_host_atom_Å": 0.14, "the_cell's_moment_μB": 1, "moment_on_the_guest_μB": 0.21, "highest_filled_orbital": {"eV": 0.1, "percent_on_the_guest": 18}, "lowest_empty_orbital": {"eV": 0.73, "percent_on_the_guest": 18}}, "-1": {"nearest_atoms_Å": {"Ge": [2.42, 2.43, 2.47, 2.47]}, "guest_off_its_site_Å": 0.07, "largest_move_of_a_host_atom_Å": 0.17, "the_cell's_moment_μB": 0, "highest_filled_orbital": {"eV": 0.21, "percent_on_the_guest": 18}, "lowest_empty_orbital": {"eV": 1.19, "percent_on_the_guest": 18}}}}, "DD-RSH-CAM": {"moments_and_shares": "Hirshfeld's and Voronoi's, in our DFT code", "nearest_atoms_of_the_replaced_atom_Å": {"Ge": [2.4, 2.4, 2.41, 2.4]}, "by_charge": {"+1": {"nearest_atoms_Å": {"Ge": [2.45, 2.47, 2.58, 2.58]}, "guest_off_its_site_Å": 0.15, "largest_move_of_a_host_atom_Å": 0.24, "the_cell's_moment_μB": 0, "highest_filled_orbital": {"eV": -0.42, "percent_on_the_guest": 15}, "lowest_empty_orbital": {"eV": 0.68, "percent_on_the_guest": 17}}, "0": {"nearest_atoms_Å": {"Ge": [2.43, 2.45, 2.52, 2.52]}, "guest_off_its_site_Å": 0.11, "largest_move_of_a_host_atom_Å": 0.13, "the_cell's_moment_μB": 1, "moment_on_the_guest_μB": 0.2, "highest_filled_orbital": {"eV": 0.13, "percent_on_the_guest": 17}, "lowest_empty_orbital": {"eV": 0.72, "percent_on_the_guest": 17}}, "-1": {"nearest_atoms_Å": {"Ge": [2.42, 2.42, 2.47, 2.47]}, "guest_off_its_site_Å": 0.06, "largest_move_of_a_host_atom_Å": 0.17, "the_cell's_moment_μB": 0, "highest_filled_orbital": {"eV": 0.24, "percent_on_the_guest": 17}, "lowest_empty_orbital": {"eV": 1.19, "percent_on_the_guest": 16}}}}}, "structure": {"host": {"relaxed_in": "r²SCAN", "relaxed_by": "our DFT code", "cell": {"a": 5.547}, "sites": [["Ge", "4a", 0, 0, 0], ["Si", "4c", 0.25, 0.25, 0.25]], "starting_structure": "a calculated one from the Materials Project"}, "defect_in_r²SCAN": {"supercell_vectors_Å": [[-8.32, 0.0, 8.32], [0.0, 8.32, 8.32], [-8.32, 8.32, 0.0]], "the_16_nearest_atoms_from_the_guest_by_charge_Å": {"+1, not settled": [["Ge", 1.5, -1.16, 1.52], ["Ge", -1.52, -1.12, -1.53], ["Ge", 1.42, 1.53, -1.45], ["Ge", -1.45, 1.52, 1.42], ["Si", -2.77, -2.59, -0.03], ["Si", 2.76, -2.6, 0.04], ["Si", -0.04, -2.59, -2.78], ["Si", 0.04, -2.6, 2.78], ["Si", 2.79, 0.05, -2.8], ["Si", -2.79, 0.05, 2.79], ["Si", 2.77, 2.86, 0.02], ["Si", 0.01, 2.87, 2.77], ["Si", -2.79, 2.87, -0.03], ["Si", -0.03, 2.88, -2.79], ["Si", 2.85, 0.17, 2.85], ["Si", -2.87, 0.19, -2.87]], "0": [["Ge", 1.44, -1.28, 1.46], ["Ge", -1.46, -1.26, -1.48], ["Ge", 1.36, 1.55, -1.41], ["Ge", -1.39, 1.55, 1.37], ["Si", 2.76, -2.68, 0.03], ["Si", -2.77, -2.67, -0.03], ["Si", 0.03, -2.68, 2.77], ["Si", -0.04, -2.68, -2.78], ["Si", 2.74, 0.06, -2.75], ["Si", -2.75, 0.06, 2.74], ["Si", 2.79, 0.07, 2.79], ["Si", 2.76, 2.86, 0.01], ["Si", -2.81, 0.08, -2.82], ["Si", 0.01, 2.86, 2.77], ["Si", -2.79, 2.86, -0.03], ["Si", -0.03, 2.87, -2.8]], "-1": [["Ge", -1.4, -1.34, -1.42], ["Ge", 1.4, -1.33, 1.42], ["Ge", 1.33, 1.58, -1.33], ["Ge", -1.3, 1.57, 1.35], ["Si", 2.71, 0.07, -2.7], ["Si", -2.69, 0.07, 2.72], ["Si", -2.76, -2.73, -0.04], ["Si", 2.77, -2.72, 0.06], ["Si", -0.04, -2.73, -2.77], ["Si", 0.05, -2.72, 2.78], ["Si", -2.76, 0.02, -2.76], ["Si", 2.77, 0.02, 2.78], ["Si", -2.76, 2.86, 0.0], ["Si", 2.78, 2.86, 0.03], ["Si", -0.01, 2.87, -2.78], ["Si", 0.03, 2.87, 2.8]]}}}, "notes": {"on all the methods": ["Charges from +1 to −3 were calculated, in a supercell of 54 atoms whose images lie 11.8 Å apart. There, at one mean-value k-point, away from Γ, VASP relaxed 35 defect structures with PBEsol, and then, with r²SCAN, the best at each charge that the defect held. A relaxation stops, often at its first step in the second functional, once it is predicted to gain under 4 meV more in the first or 8 meV in the second (16 after its first step), and that gain is counted. One that runs out of steps may have up to 50 meV left. The size correction (after Kumagai and Oba) uses a static permittivity of 13.0. Of the structures in PBEsol, 16 began from random distortions, at charges of +1, 0, −1 and −2. Where PBEsol left other forms near the best there, the lowest few were relaxed in r²SCAN too. That stage found no clearly lower state that is counted.", "Only the nearest neighbours are listed, so longer bonds may be left out.", "Every value leaves out spin–orbit coupling, which in r²SCAN narrows the host's gap by 0.06 eV (7%). It is strong in the 5d shell of Au, so any level or spin that involves that shell is less sure.", "The host was relaxed with its symmetry kept. On a coarser k-mesh that both codes took, VASP's gap with the supercell's PAW files differs from our DFT code's in HSE06 by +0.009 eV (+0.9%), and in DD-RSH-CAM by +0.058 eV (+5.8%). The conduction-band bottom is set by our DFT code's gap, so depths below it from VASP's cells would change by as much against VASP's own.", "DD-RSH-CAM's share of exact exchange comes from the electronic permittivity in r²SCAN, and wasn't made self-consistent. Fitted to the screening in the random-phase approximation on r²SCAN's bands, its inverse range is 1.22 Å⁻¹.", "The search can still miss a lower structure. In 91 settled defects of a random sample, twelve further random starting structures at each charge that they held lowered the least energy at some Fermi level by over 0.1 eV in 11, in r²SCAN's first supercell. The median of those falls was 0.4 eV (17% of the gap), and the largest 1.9 eV. Counting unstable charges too, 27 of 424 states fell by over 0.1 eV. This record's values include no such further random structures.", "To scale any error here, 0.1 eV is 9.1% of this crystal's gap in HSE06. The tests and other runs of ours that the methods' notes cite mostly used earlier builds of the programs."], "on r²SCAN": ["Aligned by the mean electrostatic potential, HSE06's valence-band top lies 0.21 eV below r²SCAN's, and its conduction-band bottom 0.11 eV above r²SCAN's, whose gap is 0.78 eV with the supercell's settings. Unless it is said below, a deep level stays put while those edges move, so its depth changes by that edge's shift.", "With r²SCAN, VASP also relaxed the states that are stable or nearly so in a larger supercell, of 128 atoms whose images lie 15.7 Å apart, and corrected them likewise. That changed their energies by +0.28 eV at +1, +0.27 eV at 0, +0.35 eV at 0 with the hole trapped and +0.31 eV at −1. In that cell they and the perfect crystal were last relaxed with four k-points in place of one, which by itself changed their energies by up to 0.10 eV, except that a state with a trapped or a widely spread carrier kept one, and takes that change from a state without it. The results include those changes, while the structures and the relaxation that follows a capture are the first cell's. Any other charge takes the change of the nearest one that was repeated without a trapped carrier. Counting from the valence-band top, the first cell alone gave (+1/0) at 0.31 eV; (0/−1) at 0.63 eV. Not all of that is settled. A still larger cell might move the formation energy by up to as much again, either way.", "It isn't clear whether one of its orbitals shifts with a band edge from r²SCAN to HSE06, which leaves its donor level (between 0.79 and 1.09 eV below the conduction-band bottom) unsettled.", "At a charge of −1, it has 4 Ge at 2.40 to 2.45 Å, where Si had 4 Ge at 2.40 Å. At a charge of 0, with one unpaired electron and 58% of the atoms' spin on one Au and three Ge, it has 4 Ge at 2.41 to 2.50 Å, where Si had 4 Ge at 2.40 Å. At a charge of +1, it has 4 Ge at 2.42 to 2.54 Å, where Si had 4 Ge at 2.40 Å.", "These energies put the crystal 14 meV per atom above its competing phases of other formulas, which is within the functional's error, so it is taken as level with them, which narrows the chemical potentials' range or fixes them.", "At a charge of −1 the defect can capture a hole from the valence-band top, which frees 0.67 eV. The atoms then move, by 2.0 amu^½ Å in mass-weighted distance, and give 0.15 eV to phonons. By the forces that set off that motion, the phonons' mean energy is 29 meV. Any error in HSE06's gap passes into these energies. This isn't the light of a transition within Au's own d or f shells, which wasn't calculated. In our tests of an earlier version of this method in GaN, emission peaks were 0.15 to 0.9 eV too low, or 4 to 26% of its gap. In r²SCAN a larger supercell with four k-points makes the relaxation energy 60% lower. With those four the defect's level is a partly filled band, which can hide a real Jahn–Teller distortion, so that cell's value may itself be too low. Neither cell's value is known to be right. This capture's own is the first cell's, so it and the distance, Huang–Rhys factor, barrier and emission that go with it can't be trusted. The zero-phonon line doesn't depend on it.", "Where Au has a partly filled d or f shell, its levels are less sure, since r²SCAN misplaces such a shell.", "The energy at a charge of +1 turns on whether one of its orbitals shifts with a band edge from r²SCAN to HSE06, so neither that nor its levels are settled. Whether a charge more positive than 0 is stable isn't known, since that turns on an energy that this method can't give.", "These numbers aren't settled, and are only for information. With the Fermi level at the valence-band top, the formation energy came out at 1.33 eV at a charge of +1 and 5.37 eV at −3. Counted from the valence-band top, the runs put the level (+1/0) at 0.31 eV.", "At a charge of −2, where it isn't stable, the last carriers may be the band's own, which only so small a cell holds near the defect.", "The chemical potentials rest on energies at 0 K in r²SCAN, by our DFT code, of the elements, the host and any competing phases, each relaxed within its symmetry and searched for lower magnetic states in small cells. Those phases were picked from lists of known and predicted crystals by earlier calculations and learned potentials' estimates, so one may have been missed. Unmeasured cells that seem to be only the host with a little of the guest weren't counted.", "The potentials depend on a compound of which our lists have no measured structure. If it isn't really so stable, the defect would usually cost less."], "on HSE06": ["Our DFT code then relaxed the perfect cell and seven of the defect's structures in HSE06, on the same lattice. The perfect cell's atoms hardly moved. The valence-band top is the perfect cell's highest level, moved by HSE06's step from its k-point to the true top, and the gap of 1.1 eV is HSE06's by our DFT code.", "At each structure's end our DFT code searched for a lower electronic state, with the net spin free. The atoms were held in that search, so it can miss a state that is lower only once they have moved. For the states that count it found none more than 0.03 eV lower.", "With r²SCAN, VASP also relaxed the states that are stable or nearly so in a larger supercell, of 128 atoms whose images lie 15.7 Å apart, and corrected them likewise. That changed their energies by +0.28 eV at +1, +0.27 eV at 0 and +0.31 eV at −1. In that cell they and the perfect crystal were last relaxed with four k-points in place of one, which by itself changed their energies by up to 0.10 eV, except that a state with a trapped or a widely spread carrier kept one, and takes that change from a state without it. HSE06 wasn't run in that cell, and its energies at those charges are given the same changes. Any other charge takes the change of the nearest one that was repeated without a trapped carrier. Where its own hole is spread and not trapped, that state takes the change of the one without it.", "As the Fermi level rises through the gap, the defect's charge goes from +1 to 0, then −1. (+1/0) lies 0.26 eV above the valence-band top and 0.84 eV below the conduction-band bottom. (0/−1) lies 0.61 eV above the valence-band top and 0.49 eV below the conduction-band bottom.", "Counting from the valence-band top, the study from r²SCAN's energies, in the same gap, has (+1/0) at 0.31 eV; (0/−1) at 0.67 eV. Not all of that study's levels are settled.", "At a charge of −1, it has 4 Ge at 2.42 to 2.47 Å, where Si had 4 Ge at 2.40 Å. At a charge of 0, with one unpaired electron and 54% of the atoms' spin on one Au and three Ge, it has 4 Ge at 2.43 to 2.52 Å, where Si had 4 Ge at 2.40 Å. At a charge of +1, it has 4 Ge at 2.45 to 2.59 Å, where Si had 4 Ge at 2.40 Å.", "The defect's own relaxation in HSE06 gained 0.02 eV at +1, 0.01 eV at 0, 0.01 eV at −1, 0.01 eV at −2 and 0.01 eV at −3.", "At a charge of −1 the defect can capture a hole from the valence-band top, which frees 0.61 eV. The atoms then move, by 2.3 amu^½ Å in mass-weighted distance, and give 0.12 eV to phonons. By the forces that set off that motion, the phonons' mean energy is 30 meV. Any error in HSE06's gap passes into these energies. This isn't the light of a transition within Au's own d or f shells, which wasn't calculated. This hybrid's light, as it's calculated here, wasn't checked against measurement. In r²SCAN a larger supercell with four k-points makes the relaxation energy 60% lower. With those four the defect's level is a partly filled band, which can hide a real Jahn–Teller distortion, so that cell's value may itself be too low. Neither cell's value is known to be right. This capture's own is the first cell's, so it and the distance, Huang–Rhys factor, barrier and emission that go with it can't be trusted. The zero-phonon line doesn't depend on it.", "Where Au has a partly filled d or f shell, its levels are less sure, since its starting structures and spins come from semilocal functionals, and a hybrid too can misplace such a shell."], "on DD-RSH-CAM": ["Our DFT code then relaxed the perfect cell and seven of the defect's structures in DD-RSH-CAM, on the same lattice. The perfect cell's atoms hardly moved. The valence-band top is the perfect cell's highest level, moved by DD-RSH-CAM's step from its k-point to the true top, and the gap of 1.0 eV is DD-RSH-CAM's by our DFT code. DD-RSH-CAM's share of exact exchange falls from 100% at short range to 8% at long range, which is the inverse of the crystal's electronic permittivity, and is half way between at 0.4 Å.", "At each structure's end our DFT code searched for a lower electronic state, with the net spin free. The atoms were held in that search, so it can miss a state that is lower only once they have moved. For the states that count it found none more than 0.03 eV lower.", "With r²SCAN, VASP also relaxed the states that are stable or nearly so in a larger supercell, of 128 atoms whose images lie 15.7 Å apart, and corrected them likewise. That changed their energies by +0.28 eV at +1, +0.27 eV at 0 and +0.31 eV at −1. In that cell they and the perfect crystal were last relaxed with four k-points in place of one, which by itself changed their energies by up to 0.10 eV, except that a state with a trapped or a widely spread carrier kept one, and takes that change from a state without it. DD-RSH-CAM wasn't run in that cell, and its energies at those charges are given the same changes. Any other charge takes the change of the nearest one that was repeated without a trapped carrier. Where its own hole is spread and not trapped, that state takes the change of the one without it.", "As the Fermi level rises through the gap, the defect's charge goes from +1 to 0, then −1. (+1/0) lies 0.28 eV above the valence-band top and 0.73 eV below the conduction-band bottom. (0/−1) lies 0.61 eV above the valence-band top and 0.39 eV below the conduction-band bottom.", "Counting from the valence-band top, the study from r²SCAN's energies, in HSE06's gap of 1.1 eV, has (+1/0) at 0.31 eV; (0/−1) at 0.67 eV. That puts (+1/0) 0.79 eV and (0/−1) 0.42 eV below HSE06's conduction-band bottom. Not all of that study's levels are settled.", "At a charge of −1, it has 4 Ge at 2.42 to 2.47 Å, where Si had 4 Ge at 2.40 Å. At a charge of 0, with one unpaired electron and 52% of the atoms' spin on one Au and three Ge, it has 4 Ge at 2.43 to 2.52 Å, where Si had 4 Ge at 2.40 Å. At a charge of +1, it has 4 Ge at 2.45 to 2.58 Å, where Si had 4 Ge at 2.40 Å.", "The defect's own relaxation in DD-RSH-CAM gained 0.02 eV at +1, 0.01 eV at 0, 0.01 eV at −1, 0.01 eV at −2 and 0.01 eV at −3.", "At a charge of −1 the defect can capture a hole from the valence-band top, which frees 0.61 eV. The atoms then move, by 2.3 amu^½ Å in mass-weighted distance, and give 0.12 eV to phonons. By the forces that set off that motion, the phonons' mean energy is 30 meV. Any error in DD-RSH-CAM's gap passes into these energies. This isn't the light of a transition within Au's own d or f shells, which wasn't calculated. This hybrid's light, as it's calculated here, wasn't checked against measurement. In r²SCAN a larger supercell with four k-points makes the relaxation energy 60% lower. With those four the defect's level is a partly filled band, which can hide a real Jahn–Teller distortion, so that cell's value may itself be too low. Neither cell's value is known to be right. This capture's own is the first cell's, so it and the distance, Huang–Rhys factor, barrier and emission that go with it can't be trusted. The zero-phonon line doesn't depend on it.", "Where Au has a partly filled d or f shell, its levels are less sure, since its starting structures and spins come from semilocal functionals, and a hybrid too can misplace such a shell."]}, "run_times": ["HSE06 single point, with a search for lower states, in our DFT code (54 atoms): 12 s on one H200.", "HSE06 relaxation, with a search for lower states, in our DFT code, 8 runs (54 atoms): 13 to 45 s each on one H200.", "HSE06 band edges of the host in our DFT code (2 atoms): 5 s on 16 vCPUs (AMD EPYC).", "DD-RSH-CAM single point, with a search for lower states, in our DFT code, 2 runs (54 atoms): 16 to 34 s each on one H200.", "DD-RSH-CAM relaxation, with a search for lower states, in our DFT code (54 atoms): 13 s on one H100.", "DD-RSH-CAM band edges of the host in our DFT code (2 atoms): 7 s on 16 vCPUs (AMD EPYC).", "DD-RSH-CAM relaxation, with a search for lower states, in our DFT code, 6 runs (54 atoms): 24 to 51 s each on one H200.", "DD-RSH-CAM relaxation, with a search for lower states, in our DFT code (54 atoms): 784 s on 8 vCPUs (AMD EPYC).", "HSE06 single point, with a search for lower states, in our DFT code (54 atoms): 15 s on one H100.", "HSE06 single point of a reference in our DFT code, 2 runs (1 to 2 atoms): 7 to 9 s each on 8 vCPUs (AMD EPYC).", "r²SCAN single point, with a search for lower states, in our DFT code, 4 runs (54 atoms): 32 to 166 s each on 8 vCPUs (AMD EPYC, Intel Xeon).", "r²SCAN single point of a reference in our DFT code, 2 runs (1 to 2 atoms): 2 to 3 s each on 8 vCPUs (AMD EPYC).", "G₀W₀ of the host in our DFT code (2 atoms): 8 s on 16 vCPUs (AMD EPYC).", "G₀W₀ of a doped supercell in our DFT code (54 atoms): 69 s on 16 vCPUs (Intel Xeon)."]}